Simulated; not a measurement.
{"material": "amorphous Al₀.₈Hf₀.₂O₁.₆ on Si", "family": "amorphous insulators on silicon, germanium and other cubic channels", "design": {"channel": "Si", "host": "Al", "guest": "Hf", "share": 0.2, "nitrogen": 0}, "what": "one periodic stack of amorphous Al₀.₈Hf₀.₂O₁.₆ and Si(001), with two interfaces", "formula": "Al40Hf10O96Si88", "method": "A stack is periodic, with two abrupt interfaces on Si(001), and has no native oxide, interlayer, hydrogen or fixed charge. The insulator has just enough extra anions to take the electrons of the faces' cut bonds. The insulator was melted and quenched between the faces by the learned potential PET-MAD, with every mass set to 25 u, under restraints that keep the channel whole, its back bonds free of anions, the anions apart and the film unpolarised. Then r²SCAN relaxed it for up to about eight steps at one k-point, with the channel's inner planes held, and lined up the two sides by the potentials at their atoms. The insulator's edges are medians over 6 cells of the glass alone, which PET-MAD quenched and r²SCAN relaxed. They are from PBE0 with 1/ε∞ of exact exchange, in one snapshot of PET-MAD's zero-point and 300 K vibrations. The channel's edges are HSE06's at r²SCAN's lattice, with the valence edge raised as spin–orbit coupling raises r²SCAN's. The code is our DFT code, but for the channel's lattice and spin–orbit shift and the glass's ε∞, which are VASP's.", "check_against_measurements": {"summary": "This method failed its check, against internal photoemission from one group on 12 channels and photoemission from seven groups on silicon. Between channels, a change in the insulator's conduction edge over the channel's valence edge was 0.68 eV off (root mean square), where 0.5 was allowed and predicting no change gives 0.70. A change of insulator was 0.69 eV off for electrons, against 0.64, and 0.87 for holes, against 0.92. Without silica, both were about twice as far off as predicting no change. Against internal photoemission, the conduction edges of insulators other than silica lay 0.5 eV too low on silicon, on average, and 0.5 eV too high on germanium. Barriers for holes were 0.7 eV too high on average, and Al₂O₃'s and HfO₂'s on silicon 0.9 to 2.3 eV too high. Nine of the alloy channels weren't compared, SiGe among them. The channel's gap, which the barrier for electrons subtracts, is unchecked, as are the density, the permittivity and the bonds.", "properties": {}}, "caveats": ["The potential feels no long-range field, and it sets where the ions near the interface end up, and so the interface's dipole. Melting eight pairs again in r²SCAN moved their mean barriers by up to 0.7 eV, and the standard errors leave that out.", "A stack has a gap if r²SCAN gives it over 0.3 eV at its one k-point. The others are averaged in, and the mean is unsound if they are the majority.", "By our own rule, a cell is partly crystallised if its cations' strongest Bragg peak is over half a perfect crystal's. Glassy ones have 0.15 to 0.4 of it, and some lie between.", "The hybrid's gaps of these glasses can miss those of real films by about 2 eV either way. Silica's is 9.9 eV against a measured 8.9 (Afanas'ev and Stesmans, 2000)."], "why_null": "On silicon, melts by this potential put the conduction edges of Al₂O₃, AlN and ZrO₂ 0.9 to 1.7 eV below those from internal photoemission, so such melts' barriers are left null where the cations are mostly Al or mostly Zr.", "against_photoemission": "This very pair wasn't compared. In the check's Al₂O₃ on Si, the insulator's conduction edge over the channel's valence edge is 1.37 eV below the median of 4 series of measurements (whose values span 0.6 eV), and the barrier for holes is 1.87 eV above the median of 6 series of measurements (whose values span 1.0 eV). This design may miss by another amount.", "this_stack": {"electron_barrier_ev": null, "hole_barrier_ev": null, "r2scan_gap_at_one_k_point_ev": 0.977}, "mean_of_all_stacks": {"electron_barrier_ev": null, "hole_barrier_ev": null, "percent_with_a_gap": 100.0}, "partly_crystallised": false, "strongest_bragg_peak_of_the_cations": 0.177, "mean_atom_of_the_channel_faces": {"bonds_to_insulator_anions": 2.0, "bonds_to_insulator_cations": 0.0, "bonds_along_the_face": 0.0, "share_with_under_four_bonds": 0.0}, "largest_force_left_ev_angstrom": 0.12, "quench_ps": 14.1, "structure_from_learned_potential": {"lattice_angstrom": [[10.88, 0.0, 0.0], [0.0, 10.88, 0.0], [0.0, 0.0, 30.781]], "sites_fractional": [["Si", 0.026, 0.0247, 0.4448], ["Si", 0.2251, 0.2522, 0.4432], ["Si", 0.9849, 0.4891, 0.4468], ["Si", 0.2761, 0.7748, 0.4404], ["Si", 0.4855, 0.9818, 0.4446], ["Si", 0.7737, 0.2837, 0.4447], ["Si", 0.5257, 0.5172, 0.4457], ["Si", 0.7268, 0.7326, 0.446], ["Si", 0.1189, 0.3836, 0.3974], ["Si", 0.3759, 0.1328, 0.4027], ["Si", 0.129, 0.8817, 0.3986], ["Si", 0.3782, 0.6218, 0.4004], ["Si", 0.63, 0.3801, 0.3982], ["Si", 0.8741, 0.1279, 0.4025], ["Si", 0.6268, 0.8766, 0.3998], ["Si", 0.8766, 0.6308, 0.4018], ["Si", 0.9979, 0.2502, 0.3545], ["Si", 0.2547, 0.007, 0.3546], ["Si", 0.0008, 0.7533, 0.3557], ["Si", 0.2517, 0.5016, 0.3545], ["Si", 0.5009, 0.2522, 0.3557], ["Si", 0.7522, 0.0018, 0.3558], ["Si", 0.5018, 0.7497, 0.3547], ["Si", 0.7546, 0.506, 0.3542], ["Si", 0.125, 0.125, 0.3093], ["Si", 0.375, 0.375, 0.3093], ["Si", 0.125, 0.625, 0.3093], ["Si", 0.375, 0.875, 0.3093], ["Si", 0.625, 0.125, 0.3093], ["Si", 0.875, 0.375, 0.3093], ["Si", 0.625, 0.625, 0.3093], ["Si", 0.875, 0.875, 0.3093], ["Si", 0.0, 0.0, 0.2651], ["Si", 0.25, 0.25, 0.2651], ["Si", 0.0, 0.5, 0.2651], ["Si", 0.25, 0.75, 0.2651], ["Si", 0.5, 0.0, 0.2651], ["Si", 0.75, 0.25, 0.2651], ["Si", 0.5, 0.5, 0.2651], ["Si", 0.75, 0.75, 0.2651], ["Si", 0.125, 0.375, 0.2209], ["Si", 0.375, 0.125, 0.2209], ["Si", 0.125, 0.875, 0.2209], ["Si", 0.375, 0.625, 0.2209], ["Si", 0.625, 0.375, 0.2209], ["Si", 0.875, 0.125, 0.2209], ["Si", 0.625, 0.875, 0.2209], ["Si", 0.875, 0.625, 0.2209], ["Si", 0.0, 0.25, 0.1767], ["Si", 0.25, 0.0, 0.1767], ["Si", 0.0, 0.75, 0.1767], ["Si", 0.25, 0.5, 0.1767], ["Si", 0.5, 0.25, 0.1767], ["Si", 0.75, 0.0, 0.1767], ["Si", 0.5, 0.75, 0.1767], ["Si", 0.75, 0.5, 0.1767], ["Si", 0.125, 0.125, 0.1325], ["Si", 0.375, 0.375, 0.1325], ["Si", 0.125, 0.625, 0.1325], ["Si", 0.375, 0.875, 0.1325], ["Si", 0.625, 0.125, 0.1325], ["Si", 0.875, 0.375, 0.1325], ["Si", 0.625, 0.625, 0.1325], ["Si", 0.875, 0.875, 0.1325], ["Si", 0.0013, 0.9995, 0.0922], ["Si", 0.2483, 0.252, 0.0884], ["Si", 0.0024, 0.4961, 0.0874], ["Si", 0.2549, 0.747, 0.0876], ["Si", 0.4994, 0.0, 0.0874], ["Si", 0.7508, 0.2521, 0.0867], ["Si", 0.5036, 0.4995, 0.0867], ["Si", 0.7475, 0.7515, 0.0906], ["Si", 0.1239, 0.3696, 0.041], ["Si", 0.3739, 0.1275, 0.0444], ["Si", 0.1241, 0.8773, 0.0492], ["Si", 0.3781, 0.623, 0.0409], ["Si", 0.6334, 0.3812, 0.0398], ["Si", 0.8858, 0.1238, 0.0475], ["Si", 0.6249, 0.8717, 0.0443], ["Si", 0.8779, 0.6327, 0.0487], ["Si", 0.0193, 0.2193, 0.9969], ["Si", 0.227, 0.0138, 0.005], ["Si", 0.9877, 0.7706, 0.0046], ["Si", 0.2688, 0.4763, 0.9985], ["Si", 0.4784, 0.2731, 0.0015], ["Si", 0.7841, 0.9737, 0.0086], ["Si", 0.5253, 0.7291, 0.9973], ["Si", 0.7471, 0.5378, 0.0001], ["O", 0.9264, 0.3034, 0.7267], ["O", 0.9843, 0.4749, 0.6649], ["O", 0.0997, 0.7052, 0.5628], ["Hf", 0.7577, 0.7401, 0.5566], ["O", 0.5181, 0.0163, 0.8191], ["Al", 0.5983, 0.3334, 0.5202], ["O", 0.4045, 0.1842, 0.7699], ["Al", 0.6293, 0.4981, 0.6052], ["O", 0.5969, 0.6693, 0.7051], ["O", 0.6086, 0.1693, 0.6508], ["Al", 0.3169, 0.6929, 0.8417], ["O", 0.4989, 0.4578, 0.4952], ["Al", 0.8115, 0.4576, 0.8266], ["O", 0.8558, 0.5917, 0.56], ["O", 0.705, 0.2427, 0.9063], ["O", 0.6248, 0.6252, 0.457], ["O", 0.2325, 0.8845, 0.6591], ["Al", 0.2776, 0.4941, 0.774], ["O", 0.3776, 0.3763, 0.9868], ["O", 0.2056, 0.5948, 0.8148], ["O", 0.8384, 0.5707, 0.7227], ["O", 0.2166, 0.5251, 0.9529], ["O", 0.7822, 0.6702, 0.8887], ["O", 0.4819, 0.7631, 0.9449], ["Al", 0.844, 0.4198, 0.6903], ["Al", 0.3453, 0.8474, 0.9268], ["Al", 0.5446, 0.5362, 0.8048], ["Al", 0.193, 0.0417, 0.6349], ["Al", 0.9242, 0.696, 0.7422], ["Al", 0.2397, 0.4683, 0.6007], ["O", 0.0103, 0.8396, 0.6439], ["Hf", 0.4641, 0.2618, 0.6219], ["Hf", 0.8322, 0.8959, 0.6414], ["Hf", 0.0249, 0.3136, 0.6227], ["O", 0.1941, 0.4759, 0.7286], ["Hf", 0.5944, 0.6505, 0.9012], ["O", 0.1214, 0.1447, 0.4601], ["Al", 0.61, 0.0176, 0.613], ["Al", 0.8662, 0.2772, 0.9062], ["O", 0.2881, 0.0707, 0.5272], ["O", 0.5313, 0.0193, 0.4924], ["O", 0.6086, 0.7852, 0.8585], ["O", 0.4382, 0.5307, 0.7598], ["O", 0.9318, 0.1722, 0.8725], ["O", 0.0054, 0.9813, 0.4952], ["O", 0.0336, 0.5373, 0.493], ["Hf", 0.9398, 0.0358, 0.8337], ["O", 0.7121, 0.8507, 0.7881], ["O", 0.0555, 0.1927, 0.7922], ["O", 0.62, 0.361, 0.5761], ["Al", 0.4283, 0.074, 0.8635], ["Al", 0.4284, 0.2885, 0.8131], ["O", 0.839, 0.514, 0.9601], ["Al", 0.6725, 0.2828, 0.7674], ["Al", 0.4428, 0.0966, 0.5304], ["Al", 0.0408, 0.8409, 0.586], ["O", 0.2935, 0.9155, 0.9734], ["O", 0.4623, 0.2523, 0.5207], ["O", 0.7098, 0.2603, 0.4912], ["O", 0.7656, 0.7782, 0.4941], ["Al", 0.0087, 0.5642, 0.5478], ["O", 0.7655, 0.7299, 0.6324], ["Al", 0.8869, 0.5639, 0.9097], ["Al", 0.1007, 0.8382, 0.6913], ["O", 0.4553, 0.6048, 0.8469], ["Al", 0.5397, 0.8196, 0.6917], ["O", 0.9446, 0.2715, 0.956], ["O", 0.9711, 0.4664, 0.8064], ["O", 0.2962, 0.534, 0.5489], ["O", 0.849, 0.2971, 0.6462], ["O", 0.6757, 0.3775, 0.7218], ["Al", 0.2323, 0.9474, 0.8409], ["Al", 0.1222, 0.541, 0.6838], ["O", 0.0709, 0.691, 0.7143], ["O", 0.8787, 0.0442, 0.7703], ["O", 0.491, 0.4694, 0.635], ["O", 0.3812, 0.876, 0.4517], ["O", 0.0339, 0.6005, 0.8844], ["O", 0.231, 0.7266, 0.4866], ["Al", 0.2267, 0.1991, 0.7847], ["O", 0.128, 0.1156, 0.9851], ["Al", 0.2497, 0.6842, 0.5385], ["Al", 0.2683, 0.2675, 0.6852], ["O", 0.8449, 0.0589, 0.6883], ["O", 0.3058, 0.8285, 0.8151], ["Al", 0.0443, 0.6015, 0.8256], ["O", 0.3147, 0.1483, 0.6464], ["Al", 0.6404, 0.1123, 0.9318], ["O", 0.7712, 0.051, 0.6086], ["O", 0.5983, 0.635, 0.576], ["O", 0.3331, 0.9629, 0.8887], ["Al", 0.7687, 0.1621, 0.6501], ["Al", 0.6372, 0.9398, 0.8478], ["Al", 0.5048, 0.7592, 0.5914], ["O", 0.7997, 0.3126, 0.8013], ["O", 0.1912, 0.3742, 0.6503], ["O", 0.5657, 0.3684, 0.8038], ["O", 0.8854, 0.8622, 0.5758], ["O", 0.131, 0.9764, 0.5852], ["O", 0.8013, 0.9274, 0.8559], ["O", 0.2822, 0.3531, 0.8041], ["O", 0.0805, 0.9541, 0.7277], ["O", 0.9293, 0.7048, 0.802], ["Al", 0.4967, 0.0549, 0.7645], ["Al", 0.2963, 0.7538, 0.6327], ["O", 0.0422, 0.2156, 0.5691], ["Hf", 0.1158, 0.0938, 0.5306], ["O", 0.4196, 0.3255, 0.69], ["O", 0.0712, 0.1394, 0.6566], ["O", 0.2509, 0.3288, 0.4871], ["O", 0.883, 0.3816, 0.4564], ["Al", 0.7488, 0.6535, 0.6822], ["O", 0.6493, 0.9241, 0.6681], ["O", 0.5736, 0.4723, 0.9069], ["O", 0.5143, 0.9225, 0.7342], ["O", 0.6437, 0.1275, 0.7552], ["O", 0.5237, 0.22, 0.9529], ["O", 0.8806, 0.8697, 0.9911], ["O", 0.7131, 0.5049, 0.6563], ["O", 0.3452, 0.7643, 0.5768], ["O", 0.0458, 0.714, 0.9608], ["O", 0.8332, 0.8059, 0.7109], ["O", 0.266, 0.7242, 0.8987], ["Al", 0.9572, 0.3188, 0.7817], ["O", 0.6376, 0.6345, 0.9783], ["O", 0.702, 0.5762, 0.8159], ["O", 0.2759, 0.1008, 0.829], ["O", 0.0775, 0.9335, 0.8478], ["O", 0.5682, 0.0219, 0.8945], ["O", 0.1906, 0.1987, 0.7283], ["O", 0.6098, 0.875, 0.5818], ["Al", 0.7706, 0.753, 0.8318], ["Al", 0.5582, 0.3178, 0.9046], ["Hf", 0.5339, 0.4758, 0.698], ["O", 0.4906, 0.0951, 0.5857], ["Hf", 0.0106, 0.1183, 0.7222], ["O", 0.4571, 0.24, 0.8676], ["O", 0.0806, 0.458, 0.5831], ["O", 0.7303, 0.0419, 0.9671], ["O", 0.4517, 0.7699, 0.6473], ["Al", 0.3562, 0.3849, 0.5248], ["O", 0.8518, 0.4267, 0.881], ["Al", 0.1454, 0.6419, 0.925], ["O", 0.2266, 0.6091, 0.6418], ["O", 0.3338, 0.3399, 0.5825], ["Hf", 0.7379, 0.9621, 0.7386]]}, "structure_after_r2scan": {"lattice_angstrom": [[10.88, 0.0, 0.0], [0.0, 10.88, 0.0], [0.0, 0.0, 30.781]], "sites_fractional": [["Si", 0.024, 0.023, 0.4416], ["Si", 0.2217, 0.2492, 0.4403], ["Si", 0.9854, 0.4871, 0.4434], ["Si", 0.2753, 0.7737, 0.4382], ["Si", 0.4847, 0.981, 0.4404], ["Si", 0.7731, 0.2834, 0.4416], ["Si", 0.5239, 0.5174, 0.4425], ["Si", 0.7254, 0.7319, 0.4431], ["Si", 0.1182, 0.3819, 0.3952], ["Si", 0.3742, 0.1329, 0.4013], ["Si", 0.1279, 0.8802, 0.3974], ["Si", 0.375, 0.62, 0.3989], ["Si", 0.6289, 0.3797, 0.3964], ["Si", 0.8715, 0.1259, 0.4012], ["Si", 0.6272, 0.8763, 0.3977], ["Si", 0.8765, 0.6308, 0.4008], ["Si", 0.9963, 0.2483, 0.3535], ["Si", 0.254, 0.006, 0.3537], ["Si", 0.0004, 0.7524, 0.3546], ["Si", 0.2508, 0.5003, 0.3531], ["Si", 0.5001, 0.2514, 0.3545], ["Si", 0.7519, 0.0011, 0.3543], ["Si", 0.5007, 0.7483, 0.3538], ["Si", 0.7546, 0.5061, 0.3534], ["Si", 0.125, 0.125, 0.3093], ["Si", 0.375, 0.375, 0.3093], ["Si", 0.125, 0.625, 0.3093], ["Si", 0.375, 0.875, 0.3093], ["Si", 0.625, 0.125, 0.3093], ["Si", 0.875, 0.375, 0.3093], ["Si", 0.625, 0.625, 0.3093], ["Si", 0.875, 0.875, 0.3093], ["Si", 0.0, 0.0, 0.2651], ["Si", 0.25, 0.25, 0.2651], ["Si", 0.0, 0.5, 0.2651], ["Si", 0.25, 0.75, 0.2651], ["Si", 0.5, 0.0, 0.2651], ["Si", 0.75, 0.25, 0.2651], ["Si", 0.5, 0.5, 0.2651], ["Si", 0.75, 0.75, 0.2651], ["Si", 0.125, 0.375, 0.2209], ["Si", 0.375, 0.125, 0.2209], ["Si", 0.125, 0.875, 0.2209], ["Si", 0.375, 0.625, 0.2209], ["Si", 0.625, 0.375, 0.2209], ["Si", 0.875, 0.125, 0.2209], ["Si", 0.625, 0.875, 0.2209], ["Si", 0.875, 0.625, 0.2209], ["Si", 0.0, 0.25, 0.1767], ["Si", 0.25, 0.0, 0.1767], ["Si", 0.0, 0.75, 0.1767], ["Si", 0.25, 0.5, 0.1767], ["Si", 0.5, 0.25, 0.1767], ["Si", 0.75, 0.0, 0.1767], ["Si", 0.5, 0.75, 0.1767], ["Si", 0.75, 0.5, 0.1767], ["Si", 0.125, 0.125, 0.1325], ["Si", 0.375, 0.375, 0.1325], ["Si", 0.125, 0.625, 0.1325], ["Si", 0.375, 0.875, 0.1325], ["Si", 0.625, 0.125, 0.1325], ["Si", 0.875, 0.375, 0.1325], ["Si", 0.625, 0.625, 0.1325], ["Si", 0.875, 0.875, 0.1325], ["Si", 0.0009, 0.999, 0.0915], ["Si", 0.2475, 0.2506, 0.0878], ["Si", 0.0017, 0.4952, 0.0869], ["Si", 0.2541, 0.7469, 0.0873], ["Si", 0.4997, 0.9983, 0.0869], ["Si", 0.7511, 0.2507, 0.0864], ["Si", 0.5029, 0.4992, 0.0863], ["Si", 0.7477, 0.7501, 0.0896], ["Si", 0.1192, 0.3648, 0.0398], ["Si", 0.3704, 0.1224, 0.0435], ["Si", 0.1213, 0.8736, 0.0482], ["Si", 0.374, 0.6196, 0.0397], ["Si", 0.63, 0.3774, 0.0389], ["Si", 0.8829, 0.1209, 0.0461], ["Si", 0.623, 0.8684, 0.0423], ["Si", 0.8762, 0.6294, 0.0467], ["Si", 0.017, 0.2123, 0.9947], ["Si", 0.2233, 0.0094, 0.0035], ["Si", 0.9858, 0.7678, 0.0027], ["Si", 0.2644, 0.4708, 0.9977], ["Si", 0.4722, 0.2701, 0.0012], ["Si", 0.7838, 0.9692, 0.0068], ["Si", 0.5224, 0.7225, 0.9957], ["Si", 0.7437, 0.5319, 0.9988], ["O", 0.9263, 0.2888, 0.7244], ["O", 0.9826, 0.4601, 0.6624], ["O", 0.0963, 0.6965, 0.56], ["Hf", 0.7558, 0.7286, 0.5536], ["O", 0.5198, 0.0032, 0.8202], ["Al", 0.5942, 0.3311, 0.5164], ["O", 0.4053, 0.1674, 0.7682], ["Al", 0.6265, 0.4893, 0.603], ["O", 0.5958, 0.6523, 0.7024], ["O", 0.6045, 0.1529, 0.6454], ["Al", 0.3117, 0.6776, 0.8397], ["O", 0.4965, 0.4581, 0.4919], ["Al", 0.8072, 0.4411, 0.8241], ["O", 0.8524, 0.5803, 0.5545], ["O", 0.697, 0.2285, 0.9038], ["O", 0.6219, 0.6259, 0.4536], ["O", 0.2284, 0.8711, 0.6559], ["Al", 0.275, 0.4787, 0.7713], ["O", 0.3731, 0.3719, 0.9841], ["O", 0.202, 0.5779, 0.8121], ["O", 0.8366, 0.5541, 0.72], ["O", 0.2091, 0.517, 0.952], ["O", 0.7761, 0.6544, 0.8846], ["O", 0.4755, 0.7533, 0.9431], ["Al", 0.8428, 0.4043, 0.6884], ["Al", 0.3373, 0.8357, 0.9256], ["Al", 0.5402, 0.5216, 0.8024], ["Al", 0.19, 0.0291, 0.6327], ["Al", 0.9232, 0.6784, 0.7403], ["Al", 0.235, 0.4579, 0.5976], ["O", 0.0072, 0.8288, 0.6411], ["Hf", 0.4596, 0.2545, 0.6189], ["Hf", 0.8273, 0.8813, 0.6394], ["Hf", 0.0213, 0.3013, 0.6206], ["O", 0.195, 0.4581, 0.725], ["Hf", 0.5886, 0.6372, 0.9001], ["O", 0.1179, 0.1426, 0.4572], ["Al", 0.6089, 0.0185, 0.6046], ["Al", 0.8592, 0.2616, 0.904], ["O", 0.284, 0.0655, 0.522], ["O", 0.5314, 0.0179, 0.4882], ["O", 0.6009, 0.7703, 0.8558], ["O", 0.4355, 0.5162, 0.7569], ["O", 0.9202, 0.1596, 0.8678], ["O", 0.002, 0.9764, 0.4916], ["O", 0.036, 0.5346, 0.4896], ["Hf", 0.9322, 0.0186, 0.8314], ["O", 0.7168, 0.8145, 0.7802], ["O", 0.0547, 0.1769, 0.7889], ["O", 0.6138, 0.3543, 0.5726], ["Al", 0.4202, 0.0612, 0.8625], ["Al", 0.4264, 0.2732, 0.8109], ["O", 0.8321, 0.5046, 0.9579], ["Al", 0.6694, 0.2651, 0.7647], ["Al", 0.4378, 0.096, 0.5243], ["Al", 0.0375, 0.831, 0.5838], ["O", 0.2886, 0.9132, 0.9705], ["O", 0.4578, 0.2507, 0.5137], ["O", 0.7092, 0.261, 0.4882], ["O", 0.7628, 0.7751, 0.4918], ["Al", 0.0073, 0.5544, 0.5446], ["O", 0.7632, 0.7143, 0.6291], ["Al", 0.88, 0.5487, 0.9071], ["Al", 0.0968, 0.8221, 0.6885], ["O", 0.4503, 0.5901, 0.8441], ["Al", 0.5382, 0.8043, 0.6919], ["O", 0.9438, 0.2599, 0.9523], ["O", 0.9682, 0.4494, 0.8046], ["O", 0.2898, 0.5265, 0.5457], ["O", 0.8451, 0.2828, 0.6439], ["O", 0.6751, 0.3569, 0.7181], ["Al", 0.2271, 0.9304, 0.8383], ["Al", 0.1207, 0.5258, 0.6813], ["O", 0.0699, 0.6736, 0.7108], ["O", 0.8796, 0.0255, 0.7678], ["O", 0.4897, 0.4599, 0.6331], ["O", 0.3825, 0.8737, 0.4474], ["O", 0.0285, 0.5857, 0.8829], ["O", 0.2334, 0.7291, 0.4853], ["Al", 0.2258, 0.183, 0.782], ["O", 0.1257, 0.11, 0.9818], ["Al", 0.2475, 0.6782, 0.5365], ["Al", 0.2661, 0.2556, 0.6827], ["O", 0.8447, 0.0452, 0.6861], ["O", 0.2988, 0.8115, 0.8121], ["Al", 0.0414, 0.5844, 0.8242], ["O", 0.3109, 0.1378, 0.6422], ["Al", 0.6317, 0.1047, 0.9332], ["O", 0.7704, 0.0388, 0.6064], ["O", 0.5948, 0.6268, 0.5736], ["O", 0.3271, 0.9463, 0.8856], ["Al", 0.7658, 0.1472, 0.6491], ["Al", 0.6275, 0.9273, 0.8537], ["Al", 0.5034, 0.7511, 0.5907], ["O", 0.7966, 0.2976, 0.7979], ["O", 0.19, 0.3606, 0.6466], ["O", 0.5625, 0.3535, 0.8004], ["O", 0.8823, 0.8497, 0.5732], ["O", 0.1286, 0.9662, 0.5822], ["O", 0.7893, 0.9133, 0.8511], ["O", 0.2808, 0.3372, 0.8007], ["O", 0.0806, 0.9397, 0.7243], ["O", 0.9287, 0.6856, 0.7997], ["Al", 0.4971, 0.0368, 0.7648], ["Al", 0.2957, 0.7406, 0.6313], ["O", 0.0394, 0.2079, 0.5662], ["Hf", 0.1117, 0.0848, 0.5281], ["O", 0.4187, 0.3118, 0.6864], ["O", 0.0693, 0.1279, 0.6539], ["O", 0.2464, 0.3292, 0.4834], ["O", 0.8849, 0.3783, 0.4528], ["Al", 0.7493, 0.6397, 0.6797], ["O", 0.6553, 0.9037, 0.6713], ["O", 0.5702, 0.4601, 0.903], ["O", 0.5074, 0.9059, 0.7339], ["O", 0.6437, 0.1084, 0.7539], ["O", 0.5179, 0.2141, 0.9526], ["O", 0.8804, 0.867, 0.988], ["O", 0.7121, 0.4909, 0.6536], ["O", 0.3441, 0.7538, 0.5756], ["O", 0.0448, 0.7136, 0.9585], ["O", 0.8407, 0.7879, 0.7065], ["O", 0.2602, 0.7116, 0.8963], ["Al", 0.955, 0.3025, 0.7798], ["O", 0.6336, 0.627, 0.9753], ["O", 0.698, 0.5594, 0.8123], ["O", 0.2731, 0.0835, 0.8259], ["O", 0.0716, 0.9183, 0.8445], ["O", 0.5563, 0.0094, 0.8976], ["O", 0.192, 0.1819, 0.7254], ["O", 0.6066, 0.8684, 0.5807], ["Al", 0.7607, 0.7331, 0.8278], ["Al", 0.5521, 0.3056, 0.903], ["Hf", 0.5351, 0.4619, 0.6961], ["O", 0.489, 0.0952, 0.5788], ["Hf", 0.0098, 0.1027, 0.7201], ["O", 0.4517, 0.2264, 0.8657], ["O", 0.0762, 0.4478, 0.5803], ["O", 0.7342, 0.0367, 0.9642], ["O", 0.4505, 0.7595, 0.6463], ["Al", 0.3528, 0.382, 0.5211], ["O", 0.8459, 0.4113, 0.8785], ["Al", 0.1384, 0.6324, 0.9237], ["O", 0.2248, 0.5957, 0.6391], ["O", 0.3332, 0.3324, 0.5785], ["Hf", 0.7377, 0.9407, 0.7366]]}, "definitions": "The barrier for holes is the channel's valence edge less the insulator's, and that for electrons is the insulator's conduction edge less the channel's. By our own rule, the glass's valence edge passes over one filled level for every 20 anions, which in oxides usually puts it 0.2 to 0.7 eV under the highest, and with nitrogen can put it further. Its conduction edge passes over up to as many empty levels that are spread over fewer than ten atoms.", "run_times": ["r²SCAN and HSE06 on the channel's crystal in our DFT code (8 atoms): 26 s on 16 vCPUs (Intel Xeon).", "melt, quench and vibrations of the glass with PET-MAD, 6 runs (117 atoms): 940 to 1,363 s each on 4 vCPUs (Intel Xeon).", "r²SCAN relaxation of the glass in our DFT code, 6 runs (117 atoms): 84 to 136 s each on 16 vCPUs (AMD EPYC).", "levels of the glass in our DFT code, once with HSE06 and twice with dielectric-dependent PBE0, 6 runs (117 atoms): 218 to 411 s each on 16 vCPUs (AMD EPYC).", "melt and quench of the insulator on the channel with PET-MAD, 10 runs (234 atoms): 643 to 3,903 s each on 16 vCPUs (AMD EPYC, Intel Xeon).", "r²SCAN relaxation of the stack in our DFT code, 10 runs (234 atoms): 98 to 256 s each on 16 vCPUs (AMD EPYC, Intel Xeon)."]}